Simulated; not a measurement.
{"formula": "Mg2Cu", "space_group": "Fddd", "property": "relaxed structure and ground state", "method": {"name": "optB88-vdW", "program": "VASP 6.6.1", "in_general": "The crystal is relaxed with density functional theory in VASP, a plane-wave PAW code, using optB88-vdW, a nonlocal van der Waals functional, with spin. DFT starts from a learned potential's guess (PET-MAD or PET-OMat) where that lies near the starting structure, and from the starting structure too where the guess goes far. A few collinear magnetic orders are tried wherever a moment survives, and the relaxation keeps the starting symmetry unless such an order lowers it. All this is at 0 K, for perfectly ordered crystals, without zero-point energy, spin–orbit coupling or a Hubbard U. VASP gives the energies, forces and stresses, and our own optimiser moves the atoms and the cell, with the stress corrected for the finite cutoff."}, "values": {"volume_Å3_per_atom": 18.01, "density_g_per_cm3": 3.45, "formation_energy_eV_per_atom": -0.139, "band_gap_eV": 0.0, "magnetic_order": "none"}, "structure": {"origin_choice": 2, "cell": {"a": 5.256, "b": 9.023, "c": 18.228}, "sites": [["Mg", "16f", 0.125, 0.2907, 0.125], ["Mg", "16g", 0.125, 0.125, 0.5412], ["Cu", "16g", 0.125, 0.125, 0.2516]], "relaxed_in": "optB88-vdW", "starting_structure": "a measured one from the Crystallography Open Database", "before_relaxation": {"space_group": "Fddd", "origin_choice": 2, "cell": {"a": 5.284, "b": 9.07, "c": 18.25}, "sites": [["Mg", "16f", 0.125, 0.286, 0.125], ["Mg", "16g", 0.125, 0.125, 0.536], ["Cu", "16g", 0.125, 0.125, 0.253]]}}, "measured": ["Measured at an unlisted temperature: a = 5.284 Å, b = 9.070 Å and c = 18.250 Å (Zeitschrift für Metallkunde 42, 321, 1951; COD 1525235). The relaxed volume is 1.2% smaller. In the measured cell, the relaxed fractional coordinates put every atom within 0.10 Å of its measured place."], "notes_on_the_results": {"notes": ["Relaxed Mg₂Cu: space group Fddd, 12 atoms in the primitive cell, 18.01 Å³ per atom, 3.45 g/cm³", "Neighbours: Mg1 has 4 Cu (2 at 2.71 and 2 at 2.75 Å) and 11 Mg at 2.99 to 3.39 Å. Mg2 has 4 Cu (2 at 2.71 and 2 at 2.74 Å) and 11 Mg at 3.01 to 3.39 Å. Cu has 2 Cu at 2.61 Å and 8 Mg (4 at 2.71, 2 at 2.74 and 2 at 2.75 Å).", "Formation energy: −0.139 eV per atom, from hcp Mg (space group P6_3/mmc) and fcc Cu (space group Fm-3m).", "Magnetism: no moments. No lower state came from starting with parallel spins.", "Band gap (optB88-vdW): none, so it is a metal. The density of states at the Fermi level, averaged over about 0.1 eV, is 0.31 per eV per atom."]}, "run_times": {"this_calculation": ["VASP, optB88-vdW single point, 4 runs (12 atoms): from 65 s (120 k-points, light settings) to 3.8 min (320 k-points) on 16 vCPUs (AMD EPYC), summing to 9.0 min.", "The learned potential PET-OMat, finite-difference Hessian to precondition DFT's relaxation, 2 runs (12 atoms): 9 s each on 4 vCPUs (AMD EPYC).", "VASP, optB88-vdW relaxation, 2 runs (12 atoms): 5.8 min (96 k-points, 3 steps) and 15 min (320 k-points, 5 steps) on 16 vCPUs (AMD EPYC).", "VASP, optB88-vdW single point with band energies (12 atoms, 256 k-points, bands at 96 k-points): 4.5 min on 16 vCPUs (AMD EPYC).", "Together these used 9.3 vCPU-hours."]}}